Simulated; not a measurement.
{"formula": "ZrNbCo", "space_group": "Fddd", "property": "relaxed structure and formation energy", "method": {"name": "r²SCAN", "program": "dft", "known_error": "On alloys and other crystals with few anions or none in our tests, it missed measured formation enthalpies by 0.05 eV per atom and volumes by 1.5% on average. Its competing phases and elements may have used any of our builds. Put on one zero, their energies agreed within 0.13 meV per atom in nine of ten, but about one magnetic run in fifty ended in another state."}, "notes": ["A learned potential took the relaxation's first steps, and DFT finished it. No distortion of lower symmetry was looked for, except any that an order of spins or orbitals brings, so the crystal may be unstable against one.", "The hull is built from a list of measured and predicted phases of these elements, in the same method. Most of those were relaxed by a learned potential and then loosely by DFT, which in a few left the potential's cell as it was.", "In our tests the cohesive energies of 22 transition metals missed by 0.4 eV per atom on average, and a compound carries its elements' errors in proportion.", "The states at the Fermi level are averaged over about 0.1 eV.", "The formation energy is relative to ω-Zr (lower in r²SCAN than its usual form), bcc Nb and ferromagnetic fcc Co (lower in r²SCAN than its usual form).", "r²SCAN puts the magnetic metals Cr, Fe and Co too low in energy beside many of their compounds, so one that has been made can seem unstable, most of all where that element is among its competing phases. In our tests, the formation energies of CoSb, Co₂P, Zr₂Co, HfCo₂, FeGe, FeSi and Cr₃Si lay about 0.1 to 0.2 eV per atom above measured ones, but those of Pt's alloys with Cr or Fe (CrPt₃, FePt, FePt₃ and Fe₃Pt) lay about as far below."], "structure": {"origin_choice": 2, "cell": {"a": 4.96, "b": 8.957, "c": 17.947}, "sites": [["Zr", "16f", 0.125, 0.2911, 0.125], ["Nb", "16g", 0.125, 0.125, 0.5442], ["Co", "16g", 0.125, 0.125, 0.0006]], "relaxed_in": "r²SCAN", "before_relaxation": {"source": "a calculated one from the Alexandria database", "space_group": "Fddd", "origin_choice": 2, "cell": {"a": 5.045, "b": 8.936, "c": 17.984}, "sites": [["Zr", "16f", 0.125, 0.2925, 0.125], ["Nb", "16g", 0.125, 0.125, 0.5443], ["Co", "16g", 0.125, 0.125, 0.0008]]}}, "values": {"formation_energy_eV_per_atom": -0.094, "energy_above_hull_meV_per_atom": 117, "cohesive_energy_eV_per_atom": 5.71, "band_gap_eV": 0.0, "states_at_fermi_level_per_eV_per_atom": 0.97, "unenhanced_sommerfeld_coefficient_mJ_per_K2_per_mol_of_atoms": 2.29, "density_g_per_cm3": 8.1, "volume_Å3_per_atom": 16.61, "magnetic_order": "none", "dimensions_of_bonding": 3, "is_polar": false, "nearest_neighbours_Å": {"Co–Co": 2.56, "Nb–Co": 2.6, "Zr–Co": 2.68}, "neighbours": {"Zr": "4 Co at 2.68 Å, 3 Zr (2 at 2.90 and 1 at 2.98 Å) and 8 Nb (4 at 3.23, 2 at 3.32 and 2 at 3.37 Å)", "Nb": "4 Co (2 at 2.60 and 2 at 2.68 Å), 3 Nb (1 at 2.90 and 2 at 3.01 Å) and 8 Zr (4 at 3.23, 2 at 3.32 and 2 at 3.37 Å)", "Co": "2 Co at 2.56 Å, 4 Nb (2 at 2.60 and 2 at 2.68 Å) and 4 Zr at 2.68 Å"}, "lowest_mixture_of_other_formulas": [{"formula": "ZrCo", "space_group": "Pm-3m", "share_of_atoms": 0.667, "formation_energy_eV_per_atom": -0.318, "structure_is_from": "the Materials Project"}, {"formula": "Nb", "share_of_atoms": 0.333}], "energy_above_that_mixture_meV_per_atom": 117}, "notes_on_the_results": {"notes": ["Another structure of this formula, one from Alexandria in space group Fmmm, lies 11 meV per atom below the crystal. That structure has a formation energy of −0.106 eV per atom and 16.6 Å³ per atom, and is listed with 6 atoms in its primitive cell. On its own mesh of k-points, that structure's gap is zero in r²SCAN.", "No lower state came from starting with parallel or opposed spins."]}, "run_times": {"relaxation_and_ground_state": ["The learned potential PET-OMat, first guess at the structure, which DFT may not use (12 atoms): 10 s on 4 vCPUs (AMD EPYC).", "r²SCAN single point, 7 runs (12 atoms): from 17 s (160 k-points, light settings) to 73 s (160 k-points, spin-polarised, light settings) on 4 vCPUs (Intel Xeon), summing to 5.9 min.", "r²SCAN single point, 4 runs: from 15 s (12 atoms, 160 k-points, spin-polarised, light settings) to 38 s (24 atoms, 80 k-points, spin-polarised, light settings) on 16 vCPUs (Intel Xeon), summing to 1.9 min.", "r²SCAN relaxation (12 atoms, 240 k-points, 7 steps): 26 s on 16 vCPUs (Intel Xeon).", "r²SCAN single point with band energies (12 atoms, 320 k-points, bands at 229 k-points): 24 s on 16 vCPUs (Intel Xeon).", "Together these used 69 vCPU-minutes."]}}